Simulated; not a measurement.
{"formula": "CeHo3S6", "space_group": "P2_1/m", "property": "effective masses", "method": {"name": "r²SCAN without spin–orbit coupling or phonons, as the bare bands' conductivity masses, averaged over each edge's carriers at 300 K", "program": "Our DFT code and BoltzTraP2 26.3.1"}, "notes": ["A carrier's mass is the harmonic mean over directions.", "The distance to the next band is the least at one k-point, among the states within 0.1 eV of the edge.", "The masses are averaged over magnetic domains.", "A density-of-states mass is that of one band with both spins which would hold as many carriers.", "Real 4f levels, which are left out, can lie within the gap, and then take the place of a band edge.", "The moments are held in their order, which a real crystal may have lost at 300 K. Another order, even of nearly the same energy, can halve or double a heavy mass.", "Values are capped at 50 mₑ. A heavier mass is only rough, and the interpolation's noise can make it far too light.", "Coordinates of k are in the reciprocal axes of the conventional cell.", "The remaining notes are on the crystal's structure and ground state.", "Ho is calculated as trivalent, with its 4f electrons held in the core, so their moment and levels are left out. Its PAW file is pslibrary's, regenerated with an added f projector that was set by agreement with VASP.", "r²SCAN leaves the 4f electron of trivalent Ce at the Fermi level, which can make an insulator a metal. A partly filled 4f shell has several states in r²SCAN, and a calculation can end in one that is up to 0.1 eV per atom above the lowest.", "Beside the open 4f shell of trivalent Ce, Eu or Yb, the gap in r²SCAN usually opens at the 4f levels, and was 4 to 8 times too narrow in our tests on five oxides.", "r²SCAN can choose the wrong magnetic order, or give one to a crystal that really has none."], "caution": "Some of these results are doubtful; see the notes after them.", "structure": {"cell": {"a": 11.041, "b": 3.98, "c": 11.305, "beta": 108.8}, "sites": [["Ce", "2e", 0.0494, 0.25, 0.1944], ["Ho", "2e", 0.1611, 0.25, 0.587], ["Ho", "2e", 0.4422, 0.25, 0.3331], ["Ho", "2e", 0.6792, 0.25, 0.0015], ["S", "2e", 0.1192, 0.25, 0.9631], ["S", "2e", 0.394, 0.25, 0.558], ["S", "2e", 0.478, 0.25, 0.1115], ["S", "2e", 0.7329, 0.25, 0.7714], ["S", "2e", 0.8033, 0.25, 0.2511], ["S", "2e", 0.9178, 0.25, 0.5928]], "relaxed_in": "r²SCAN", "starting_structure": "a calculated one from the Materials Project"}, "values": {"electron_mass_mₑ": 0.78, "electron_masses_by_direction_mₑ": {"along b": 0.47, "at 8° from the normal to the ab plane": 0.92, "at 8° from a": 1.6}, "electron_density_of_states_mass_mₑ": 0.55, "effective_density_of_conduction_states_at_300_K_per_cm3": 1e+19, "conduction_bottom_at": "Γ", "distance_to_the_next_conduction_band_of_its_spin_eV": 0.31, "distance_to_the_conduction_bottom_of_the_other_spin_eV": 0.13, "hole_mass_mₑ": "over 50", "hole_masses_by_direction_mₑ": {"at 4° from c": "over 50", "along b": "over 50", "at 4° from the normal to the bc plane": "over 50"}, "hole_density_of_states_mass_mₑ": 21, "effective_density_of_valence_states_at_300_K_per_cm3": 2.4e+21, "valence_top_at": "zone-boundary point k = (0, 0.5, 0.5)", "distance_to_the_next_valence_band_of_its_spin_eV": 0.0, "distance_to_the_valence_top_of_the_other_spin_eV": 0.84}, "ground_state": {"method": "r²SCAN", "program": "our DFT code", "energy_above_hull_meV_per_atom": 0, "magnetic_order_without_the_4f_moments_of_Ho": "ferromagnetic", "kind_of_order_is_decided_in_this_method": false}, "notes_on_the_results": {"notes": ["The valence band comes within 0.02 eV of its top at Γ too.", "Holes, whose edge lies at the zone-boundary point k = (0, 0.5, 0.5): 190 mₑ at 4° from c, 280 along b and 1100 at 4° from the normal to the bc plane, with a harmonic mean of 310. Their band comes within 0.02 eV of that edge at Γ, where the gap counts as direct. Their density-of-states mass, that of one band with both spins which would hold as many carriers as all their valleys do, is 20.7 mₑ. At the edge's own wavevector, the next band of its spin lies 0.02 eV lower. Among the states within 0.1 eV of the edge, that vertical distance falls to zero. The other spin's edge lies about 0.84 eV lower.", "The gap of these bands, 0.46 eV, is well under HSE06's, 1.77, so their edges may be other states than the real ones, or have other shapes.", "The conduction band may be cerium's 4f, which r²SCAN misplaces.", "The interpolation failed our checks on a uniform k-mesh of 128 points, so these masses are from one of 360, with any finer points near the band edges.", "A check of the slopes at some points suggests that the interpolation makes the holes about 9% too heavy.", "The remaining notes are on the crystal's structure and ground state.", "The magnetic order is undecided, since the lowest states are too close to rank with confidence.", "The gap depends on the order: in r²SCAN and on the same k-points, another state, with opposed spins and no net moment, has a gap that is 0.06 eV wider."], "on_the_method": {"known_error": "We have no test on magnets or on bands as narrow as its holes', whose masses depend strongly on the functional, and whose real carriers often hop as small polarons."}}, "run_times": {"this_property": ["Our DFT code, r²SCAN single point with band energies, 11 runs (20 atoms, 90 k-points, spin-polarised): from 9.0 min (bands at 320 k-points) to 12 min (bands at 263 k-points) on 16 vCPUs (AMD EPYC), summing to 1.8 h.", "BoltzTraP2, band interpolation and Boltzmann transport, 2 runs (20 atoms, 5 bands): 6 s (457 irreducible k-points) and 25 s (1,288 irreducible k-points) on 4 vCPUs (AMD EPYC).", "Together these used 29 vCPU-hours."]}}